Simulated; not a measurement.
{"formula": "Mg2Si", "space_group": "Fm-3m", "property": "the elastic constants, and the bulk, shear and Young's moduli", "method": {"name": "small strains, starting from the crystal as relaxed in r²SCAN", "program": "VASP 6.6.1", "run_in": "r²SCAN", "as_run": ["VASP strained the relaxed crystal, in r²SCAN."], "in_general": "The cell is strained slightly along each independent direction, its atoms are relaxed, and the elastic constants are read from the stresses, in the ground state's own method and magnetic order. The moduli are Hill's means for a dense polycrystal at 0 K. They say how a perfect crystal gives at first, and nothing of when it yields or breaks. Our DFT code, VASP or ABINIT gives the forces and stresses, and our own scripts fit the constants to them. Outside our DFT code they also relax the atoms, and they correct VASP's stress for its cutoff."}, "notes": ["VASP strained the relaxed crystal, in r²SCAN."], "values": {"bulk_modulus_in_GPa": 59, "shear_modulus_in_GPa": 52, "Young's_modulus_in_GPa": 120}, "structure": {"cell": {"a": 6.327}, "sites": [["Mg", "8c", 0.25, 0.25, 0.25], ["Si", "4a", 0, 0, 0]], "relaxed_in": "r²SCAN", "starting_structure": "a measured one from the Crystallography Open Database"}, "notes_on_the_results": {"notes": ["Elastic constants in GPa (atoms relaxed under strains of about 1%): C₁₁ = 130, C₁₂ = 23.9, C₄₄ = 51.0.", "A polycrystal, by Hill's mean: bulk modulus 59.1 GPa, shear modulus 51.8 GPa, Young's modulus 120 GPa, Poisson's ratio 0.16."]}, "run_times": {"this_calculation": ["The learned potential PET-OMat, finite-difference Hessian to precondition DFT's relaxation, 2 runs (3 atoms): 10 s each on 4 vCPUs (AMD EPYC).", "VASP, r²SCAN relaxation in a fixed cell for the elastic constants, 2 runs (3 atoms, 9×9×9 k-mesh, 2 steps): 30 to 39 s each on 16 vCPUs (AMD EPYC).", "Together these used 20 vCPU-minutes."]}}